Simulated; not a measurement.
{"title": "Co-reactant's ligand exchange, on AlN(10-10), with one NH₂ on each top Al and one H on each top N: first AlMe₃ monomer binds at N–H and loses Me as CH₄; and in this step N₂H₄ replaces the grafted group's Me with NHNH₂, releasing CH₄", "sort": "co-reactant's ligand exchange", "process": "Steps of this sort occur in a co-reactant's half-cycle of atomic layer deposition. These molecules and this surface are one of many combinations that were calculated for comparison, and need not be a working process.", "equation": "N–AlMe₂* + N₂H₄ → N–AlMe(NHNH₂)* + CH₄", "notation": "A star marks what is bound to the surface. The atoms before a grafted atom count the surface's hydrogens that its ligands have taken, and it may be bonded to more. Me is methyl.", "surface": "AlN(10-10), with one NH₂ on each top Al and one H on each top N, carrying the product of N–H* + AlMe₃ → N–AlMe₂* + CH₄. Its Al atom is bonded to one N and one NH₂ of the face's own", "molecules": ["AlMe₃, trimethylaluminium (TMA)", "N₂H₄, hydrazine", "CH₄, methane"], "series": [{"series": "on several surfaces: first AlMe₃ monomer binds at X–H and loses Me as CH₄; and in this step N₂H₄ replaces the grafted group's Me with NHNH₂, releasing CH₄", "what_changes": "the surface", "here": "AlN(10-10), with one NH₂ on each top Al and one H on each top N"}, {"series": "on AlN(10-10), with one NH₂ on each top Al and one H on each top N: first AlL₃ binds at N–H and loses L as HL; and in this step N₂H₄ replaces the grafted group's L with NHNH₂, releasing HL", "what_changes": "the ligand L", "here": "Me"}, {"series": "on AlN(10-10), with one NH₂ on each top Al and one H on each top N: first a precursor of Al binds at N–H and loses Me as CH₄; and in this step N₂H₄ replaces the grafted group's Me with NHNH₂, releasing CH₄", "what_changes": "the rest of the precursor", "here": "AlMe₃ monomer"}, {"series": "on AlN(10-10), with one NH₂ on each top Al and one H on each top N: first AlMe₃ monomer binds at N–H and loses Me as CH₄; and in this step HY replaces the grafted group's Me with Y, releasing CH₄", "what_changes": "the molecule HY", "here": "N₂H₄"}], "method": {"slab": "The slab was cut from the bulk crystal, with 4 bilayers and the same ending on its back. That and the lowest 2 bilayers are held. The best arrangements from annealing with the learned potential PET-MAD-S were at most 0.01 eV lower in DFT. The cell has r²SCAN+rVV10's own lattice constants. For this record DFT relaxed all but the 72 held atoms of the slab's 152 (Al₄₉C₂H₄₁N₆₀), in a periodic cell of 10.56 by 9.95 Å at 118° (0.93 nm²) that is 30 Å high.", "dft": "Plane-wave PAW DFT in our DFT code, with a cutoff of 510 eV (around which the plane waves fade out), the Γ point alone, Gaussian smearing of 0.01 eV and a dipole correction. Each gas is one molecule in a box, at the same cutoff. Structures were converged on r²SCAN+rVV10's own forces, to 0.03 eV/Å unless a doubt says otherwise, by our optimiser, in which a learned potential only chooses the next point. Each energy is then a single point with a search for lower electronic states, magnetic ones included. The values in HSE06-D3(BJ), rev-vdW-DF2, RPBE and ωB97M-V are such single points on r²SCAN+rVV10's structures, and not those methods' own minima or saddles. RPBE has no dispersion term, so can put a state that dispersion binds, as it does a large adsorbed molecule, far too high.", "search": "Paths were searched with the potential PET-MAD (PET-MAD-S 1.6, learned from r²SCAN without spin), with D3(BJ) added. From 8 choices of reacting atoms it relaxed 224 poses with the bonds half made, tried to climb from 34 of them to saddles, and drove the bonds from 20 other starts, and found 23 paths, repeats included. The choices were of these sorts: at the grafted Al, with the molecule's hydrogen going straight to the Me; at the grafted Al, with the molecule's proton passed on by an NH₂ bonded to one Al; at the grafted Al, with the molecule's proton passed on by an NH₂ bonded to two Al. A second learned potential made 163 further searches for saddles and relaxed 200 poses of the adsorbed gas. The path that is given began as the second potential's proposal. 10 of the lowest paths were then tried in DFT. The record gives one that runs downhill from the gas if there is one, and otherwise the lowest, preferring those without side reactions. Each saddle has a negative curvature in DFT, and was followed down on both sides. A lower path, or another reaction altogether, may exist. Any barrier between the gas and the path's start wasn't searched for in DFT.", "zero_point_terms": "They are harmonic, from the vibrations of 16 atoms at and around the reacting bonds, with all the others held. Each is for r²SCAN+rVV10's own states, and needn't suit a method whose value is between others. None is given for a value whose free molecule isn't wholly among those atoms.", "warnings": "The optimiser's points go through the program's interface for dynamics, which can warn of a trajectory's energy whenever the search jumps to an unrelated structure. A real change of electronic state at a given structure shows against its single point, and is then listed as a doubt."}, "known_errors": ["This sort of step missed our check against measurements. Against 4 measured apparent activation energies, of silanes with silica's OH and of water with Al–CH₃, with zero-point terms added, r²SCAN+rVV10 was off by 0.27 eV on average (31% of their mean size), and too low in 2. On the same structures the error was 0.26 eV (30%) in HSE06-D3(BJ), 0.28 eV (33%) in rev-vdW-DF2, 0.48 eV (56%) in RPBE. Of 5 differences over 0.3 eV between those cases, r²SCAN+rVV10 had the right sign in 3, and was off by 0.45 eV (55%) on average. One reference was measured in supercritical CO₂, and one is our slope through two measured rates. No barrier of a metal precursor, or on a nitride, was checked. As a rough test of energies, one molecule's ligand exchanges in r²SCAN+rVV10 released this share of a whole cycle's measured heat, which includes the film's condensation: 72% for Al₂O₃.", "In 97 random steps of this kind, searched with one potential, a second search with twice the tries found a path more than 0.1 eV lower, or one with no barrier, in 16, where barriers averaged 0.9 eV. Three slower ones hadn't ended, and neither search can find a mechanism that wasn't among its routes.", "On our structures, mostly of non-metals, VASP's single points repeated 133 of r²SCAN+rVV10's barriers to 0.008 eV on average (1% of their mean size), and 159 reaction energies to 0.012 eV (1%). A finer k-mesh moved such values by under 0.01 eV on average (under 1%), and by 0.17 eV at most.", "Energies are electronic ones, extrapolated to no smearing, with no zero-point, thermal or entropy terms and no spin–orbit coupling. They hold for this slab and coverage, and the slab's size wasn't varied for this case."], "doubts": ["Some of these results are doubtful; see the notes after them."], "reacting_bonds": {"site_and_mechanism": "at the grafted Al, with the molecule's proton passed on by an NH₂ bonded to one Al", "bonds_to_form": ["Al144–N153", "H155–N109", "H110–C149"], "bonds_to_break": ["N153–H155", "N109–H110", "Al144–C149"]}, "outcome": "One saddle was found on the path.", "values": [{"quantity": "barrier, for a part of the step"}, {"quantity": "saddle's energy from the gas, for a part of the step"}, {"quantity": "reverse barrier, for a part of the step"}, {"quantity": "largest rise"}, {"quantity": "adsorption energy", "definition": "The energy of the adsorbed complex less that of the reactants apart. It's negative where the gas binds, before it reacts. Only places near the reacting sites were searched.", "eV": {"r²SCAN+rVV10": -0.56, "HSE06-D3(BJ)": -0.52, "rev-vdW-DF2": -0.46, "RPBE": 0.17, "ωB97M-V": -0.52}, "agreement": "The slab's 4 methods with dispersion agree on the sign, and span 0.10 eV, or 18% of r²SCAN+rVV10's value. RPBE, without dispersion, has the opposite sign to r²SCAN+rVV10."}, {"quantity": "reaction energy", "definition": "The energy of the products apart less that of the reactants apart. It's negative where the step releases energy. The surface after was relaxed from this path's end, and may not be in its lowest form.", "eV": {"r²SCAN+rVV10": -0.58, "HSE06-D3(BJ)": -0.47, "rev-vdW-DF2": -0.61, "RPBE": -0.8, "ωB97M-V": -0.49}, "agreement": "The slab's 4 methods with dispersion agree on the sign, and span 0.14 eV, or 24% of r²SCAN+rVV10's value. RPBE, without dispersion, has the same sign as r²SCAN+rVV10."}, {"quantity": "reaction energy to the lowest product found", "definition": "The same equation's energy, to the lowest product of a separate search over sites and conformers, which a learned potential proposed and DFT relaxed. No path to that product was calculated. This case's series take this value. Its route or site, before it relaxed: at the grafted Al, with the molecule's proton passed on by an NH₂ bonded to one Al. In it N109 is bonded to H111, H155 and Al89; Al144 is bonded to N153, N94, N103 and C145; N153 is bonded to H156, N154 and Al144; H155 is bonded to N109.", "eV": {"r²SCAN+rVV10": -1.2, "HSE06-D3(BJ)": -1.11, "rev-vdW-DF2": -1.15, "RPBE": -0.96, "ωB97M-V": -1.14}, "agreement": "The slab's 4 methods with dispersion agree on the sign, and span 0.09 eV, or 7% of r²SCAN+rVV10's value. RPBE, without dispersion, has the same sign as r²SCAN+rVV10."}, {"quantity": "reaction energy before anything leaves", "definition": "The energy of the path's end less that of the reactants apart.", "eV": {"r²SCAN+rVV10": -0.75, "HSE06-D3(BJ)": -0.65, "rev-vdW-DF2": -0.76, "RPBE": -0.72, "ωB97M-V": -0.67}, "agreement": "The slab's 4 methods with dispersion agree on the sign, and span 0.11 eV, or 15% of r²SCAN+rVV10's value. RPBE, without dispersion, has the same sign as r²SCAN+rVV10."}, {"quantity": "desorption energy of what leaves", "definition": "The energy of the products apart less that of the path's end. It includes the surface's relaxation afterwards, and no barrier to it was searched for.", "eV": {"r²SCAN+rVV10": 0.17, "HSE06-D3(BJ)": 0.19, "rev-vdW-DF2": 0.16, "RPBE": -0.08, "ωB97M-V": 0.17}, "agreement": "The slab's 4 methods with dispersion agree on the sign, and span 0.03 eV, or 18% of r²SCAN+rVV10's value. RPBE, without dispersion, has the opposite sign to r²SCAN+rVV10.", "zero_point_term_to_add_eV": {"r²SCAN+rVV10": -0.04}}], "notes": ["Where two minima follow each other on the path, the saddle between them wasn't located. They can differ in conformation or in bonding.", "No rate is given, since the barrier or the vibrations that were calculated don't support one."], "states": {"about": "All of these are r²SCAN+rVV10's, unless a key names another method. An atom's number is its place in the cell, and a bonded neighbour is any atom within about 1.3 times the sum of the covalent radii, which at a saddle can be a mere contact. Energies count from the surface before the step, with any arriving gas far away. An imaginary wavenumber is from DFT's curvature along a direction that the optimiser's model gave, so its size is a lower limit. Stiff vibrations are the harmonic ones above 1300 cm⁻¹, of the atoms around the reacting bonds alone. A slab's gap and edges are those of the whole thin slab at its k-points, surface states and underside included, so they aren't the material's own. Where a molecule has no bound empty level, its LUMO is a state of its box. The dipole is the whole cell's, and is positive where its positive end is on top.", "in_order": [{"state": "the surface before the step", "is": "a minimum", "lengths_Å": {"H110–C149": 2.47, "N109–H110": 1.01, "Al144–C149": 2.0}, "stiff_vibrations_per_cm": [1454, 1472, 1579, 2989, 3045, 3065, 3533, 3619], "bonded_neighbours_Å": {"N109": "H110 1.01, H111 1.01, Al89 1.82", "H110": "N109 1.01", "Al144": "N94 1.94, N103 1.95, C149 2.00, C145 2.00", "C149": "H151 1.09, H150 1.10, H152 1.10, Al144 2.00"}, "bader_charges_e": {"N109": -1.53, "H110": 0.36, "Al144": 2.44, "C149": -0.67}, "gap_eV": {"r²SCAN+rVV10": 4.18, "HSE06-D3(BJ)": 4.95}, "band_edges_from_the_vacuum_eV": {"r²SCAN+rVV10": {"highest_filled": -5.53, "lowest_empty": -1.35}, "HSE06-D3(BJ)": {"highest_filled": -6.18, "lowest_empty": -1.23}}, "dipole_e_Å": -0.13}, {"state": "the arriving gas", "is": "a molecule of N₂H₄", "lengths_Å": {"N153–H155": 1.02}, "stiff_vibrations_per_cm": [1328, 1676, 3446, 3549], "bonded_neighbours_Å": {"N153": "H156 1.01, H155 1.02, N154 1.43", "H155": "N153 1.02"}, "bader_charges_e": {"N153": -0.69, "H155": 0.33}, "homo_lumo_gap_eV": {"r²SCAN+rVV10": 5.77, "HSE06-D3(BJ)": 6.32}}, {"state": "the adsorbed complex", "is": "a minimum off the path, the lowest that was found with the gas whole, which may lie at another site", "energy_eV": -0.56, "lengths_Å": {"N153–H155": 1.01, "N153–H111": 2.03, "H156–N112": 2.17}, "bonded_neighbours_Å": {"H111": "N109 1.02", "N112": "H114 1.01, H113 1.02, Al90 1.83", "N153": "H155 1.01, H156 1.02, N154 1.43", "H155": "N153 1.01", "H156": "N153 1.02"}, "bader_charges_e": {"H111": 0.41, "N112": -1.55, "N153": -0.74, "H155": 0.34, "H156": 0.4, "sum over the atoms from the gas": 0.0}, "gap_eV": {"r²SCAN+rVV10": 4.18, "HSE06-D3(BJ)": 4.92}, "dipole_e_Å": 0.11}, {"state": "the path's start", "is": "a minimum", "energy_eV": 0.48, "lengths_Å": {"Al144–N153": 2.0, "H155–N109": 1.73, "H110–C149": 2.42, "N153–H155": 1.07, "N109–H110": 1.02, "Al144–C149": 1.97}, "other_bonds_since_the_reactants": "N94–Al144 parted"}, {"state": "intermediate 1", "is": "a minimum", "energy_eV": 0.68, "lengths_Å": {"Al144–N153": 1.9, "H155–N109": 1.1, "H110–C149": 2.33, "N153–H155": 1.64, "N109–H110": 1.02, "Al144–C149": 1.99}, "other_bonds_since_the_reactants": "N94–Al144 parted"}, {"state": "the saddle", "is": "a saddle", "energy_eV": 1.51, "lengths_Å": {"Al144–N153": 1.82, "H155–N109": 1.02, "H110–C149": 1.35, "N153–H155": 2.73, "N109–H110": 1.45, "Al144–C149": 2.11}, "angles_deg": {"H155–N153–Al144": 80, "C149–Al144–N153": 102, "N153–H155–N109": 121, "H110–N109–H155": 98, "N109–H110–C149": 164, "Al144–C149–H110": 72}, "imaginary_wavenumber_per_cm": 1068, "bonded_neighbours_Å": {"N109": "H155 1.02, H111 1.03, Al89 1.89", "H110": "C149 1.35", "Al144": "N153 1.82, N103 1.90, C145 1.97, C149 2.11", "C149": "H152 1.09, H151 1.09, H150 1.10, H110 1.35, Al144 2.11", "N153": "H156 1.01, N154 1.44, Al144 1.82", "H155": "N109 1.02"}, "bader_charges_e": {"N109": -1.47, "H110": 0.35, "Al144": 2.47, "C149": -0.62, "N153": -1.14, "H155": 0.37}, "gap_eV": {"r²SCAN+rVV10": 3.81, "HSE06-D3(BJ)": 4.52}, "dipole_e_Å": -0.03, "other_bonds_since_the_reactants": "N94–Al144 parted"}, {"state": "the path's end", "is": "a minimum", "energy_eV": -0.75, "lengths_Å": {"Al144–N153": 1.8, "H155–N109": 1.02, "H110–C149": 1.09, "N153–H155": 2.7, "N109–H110": 3.71, "Al144–C149": 4.91}, "bonded_neighbours_Å": {"N109": "H155 1.02, H111 1.02, Al89 1.92, Al144 1.97", "H110": "C149 1.09", "Al144": "N153 1.80, N103 1.92, N109 1.97, C145 1.96", "C149": "H150 1.09, H152 1.09, H151 1.09, H110 1.09", "N153": "H156 1.01, N154 1.44, Al144 1.80", "H155": "N109 1.02"}, "bader_charges_e": {"N109": -1.63, "H110": 0.0, "Al144": 2.48, "C149": -0.01, "N153": -1.17, "H155": 0.37}, "gap_eV": {"r²SCAN+rVV10": 3.55, "HSE06-D3(BJ)": 4.46}, "dipole_e_Å": -0.16, "other_bonds_since_the_reactants": "N109–Al144 formed, and N94–Al144 parted"}, {"state": "the surface after the step", "is": "a minimum", "lengths_Å": {"Al144–N153": 1.8, "H155–N109": 1.02, "N153–H155": 2.7}, "stiff_vibrations_per_cm": [1414, 1596, 3374, 3452, 3575], "bonded_neighbours_Å": {"N109": "H155 1.02, H111 1.02, Al89 1.91, Al144 1.96", "Al144": "N153 1.80, N103 1.92, N109 1.96, C145 1.96", "N153": "H156 1.01, N154 1.44, Al144 1.80", "H155": "N109 1.02"}, "bader_charges_e": {"N109": -1.63, "Al144": 2.48, "N153": -1.17, "H155": 0.37}, "gap_eV": {"r²SCAN+rVV10": 3.51, "HSE06-D3(BJ)": 4.4}, "band_edges_from_the_vacuum_eV": {"r²SCAN+rVV10": {"highest_filled": -5.22, "lowest_empty": -1.71}, "HSE06-D3(BJ)": {"highest_filled": -5.94, "lowest_empty": -1.54}}, "dipole_e_Å": -0.18, "other_bonds_since_the_reactants": "N109–Al144 formed, and N94–Al144 parted"}, {"state": "the leaving gas", "is": "a molecule of CH₄", "lengths_Å": {"H110–C149": 1.09}, "bonded_neighbours_Å": {"H110": "C149 1.09", "C149": "H150 1.09, H152 1.09, H110 1.09, H151 1.09"}, "bader_charges_e": {"H110": -0.01, "C149": 0.02}, "homo_lumo_gap_eV": {"r²SCAN+rVV10": 9.74, "HSE06-D3(BJ)": 10.18}}]}, "structures": {"about": "Positions in Å of the reacting groups and the atoms that hold them, with the vacuum along +z. The slab is periodic in its plane, so two bonded atoms may be printed a cell apart. The minima and saddles are r²SCAN+rVV10's.", "the path's start": "Al89 8.03 1.45 17.50; N103 5.17 -0.18 19.45; N109 8.33 1.02 19.28; H110 8.09 0.06 19.51; H111 9.31 1.13 19.54; Al144 5.99 -0.43 21.17; C145 4.54 -0.69 22.47; C149 7.55 -1.63 21.16; H150 7.41 -2.47 21.86; H151 7.66 -2.08 20.16; H152 8.50 -1.17 21.43; N153 6.67 1.42 21.44; N154 5.76 2.55 21.41; H155 7.37 1.48 20.64; H156 7.20 1.50 22.31; H157 4.84 2.22 21.14; H158 6.06 3.21 20.69", "the saddle": "Al89 8.02 1.46 17.51; N103 5.34 -0.18 19.40; N109 8.27 1.04 19.33; H110 8.14 -0.25 19.98; H111 9.24 1.27 19.58; Al144 6.34 -0.98 20.82; C145 5.59 -2.76 21.19; C149 8.38 -1.43 20.58; H150 8.29 -1.63 21.66; H151 8.19 -2.35 20.02; H152 9.44 -1.19 20.46; N153 6.38 0.37 22.04; N154 5.17 0.97 22.56; H155 7.70 1.58 19.98; H156 7.10 0.49 22.74; H157 4.45 0.27 22.70; H158 4.81 1.64 21.89", "the path's end": "Al89 8.01 1.47 17.46; N103 5.73 -0.58 19.26; N109 8.22 1.16 19.34; H110 11.42 0.32 21.01; H111 9.20 0.97 19.54; Al144 7.06 0.05 20.48; C145 8.11 -1.48 21.13; C149 11.74 -0.04 21.99; H150 11.10 0.40 22.75; H151 11.65 -1.13 22.04; H152 12.77 0.25 22.17; N153 6.32 1.20 21.65; N154 5.45 2.28 21.26; H155 8.08 2.07 19.79; H156 6.33 1.15 22.65; H157 4.68 1.95 20.70; H158 5.95 2.97 20.71"}, "notes_on_the_results": {"doubts": ["N153–H155 parted between the path's start and intermediate 1, where no saddle was located, so the saddles given are those of other parts of the step.", "The path's start lies 1.05 eV above the adsorbed complex. No path up to it was converged, so a higher saddle may lie there. Or a much easier way may start from that complex."]}, "run_times": ["search for the lowest product with the learned potential PET-MAD and D3(BJ), 2 runs (157 to 158 atoms): 572 to 826 s each on 16 vCPUs (AMD EPYC).", "first guesses at the step's saddles with the learned potential PET-MAD and D3(BJ), 2 runs (157 to 158 atoms): 606 to 749 s each on 16 vCPUs (AMD EPYC).", "relaxations with a learned potential, and not DFT, 3 runs (152 to 158 atoms): 33 to 60 s each on one shared H100.", "checks of the proposed structures with the learned potential PET-MAD and D3(BJ), 3 runs (157 to 158 atoms): 57 to 367 s each on 8 vCPUs (AMD EPYC, Intel Xeon).", "r²SCAN+rVV10 relaxation in our DFT code, with the learned potential PET-MAD choosing the steps, 16 runs (144 to 158 atoms): 26 to 293 s each on 16 vCPUs (AMD EPYC, Intel Xeon).", "r²SCAN+rVV10 single point in our DFT code, with a search for lower electronic states, 20 runs (144 to 158 atoms): 31 to 121 s each on 16 vCPUs (AMD EPYC, Intel Xeon).", "r²SCAN+rVV10 relaxation of a molecule in our DFT code, with the learned potential PET-MAD choosing the steps, 4 runs (5 to 13 atoms): 12 to 25 s each on 8 vCPUs (AMD EPYC).", "r²SCAN+rVV10 single point of a molecule in our DFT code, with a search for lower electronic states, 4 runs (5 to 13 atoms): 12 to 33 s each on 8 vCPUs (AMD EPYC).", "search for the step's paths with the learned potential PET-MAD and D3(BJ) (158 atoms): 12,781 s on 16 vCPUs (AMD EPYC).", "searches for saddles and their ends with a learned potential, and not DFT, 3 runs (158 atoms): 48 to 511 s each on one shared H100.", "turning groups about their bonds, with no energies: 4 s on 4 vCPUs (AMD EPYC).", "r²SCAN+rVV10 search for saddles and their ends in our DFT code, with the learned potential PET-MAD choosing the steps (158 atoms): 1,869 s on 16 vCPUs (Intel Xeon).", "rev-vdW-DF2 single point in our DFT code, with a search for lower electronic states, 2 runs (152 to 153 atoms): 37 to 43 s each on 16 vCPUs (AMD EPYC).", "RPBE single point in our DFT code, with a search for lower electronic states, 2 runs (152 to 153 atoms): 24 to 31 s each on 16 vCPUs (AMD EPYC, Intel Xeon).", "HSE06-D3(BJ) single point in our DFT code, with a search for lower electronic states (153 atoms): 13 s on one H100.", "ωB97M-V single point in our DFT code, with a search for lower electronic states (153 atoms): 25 s on one H100.", "rev-vdW-DF2 single point of a molecule in our DFT code, with a search for lower electronic states, 2 runs (5 to 6 atoms): 9 to 16 s each on 8 vCPUs (AMD EPYC).", "RPBE single point of a molecule in our DFT code, with a search for lower electronic states, 2 runs (5 to 6 atoms): 5 to 11 s each on 8 vCPUs (AMD EPYC).", "HSE06-D3(BJ) single point of a molecule in our DFT code, with a search for lower electronic states, 2 runs (5 to 6 atoms): 11 to 18 s each on 8 vCPUs (AMD EPYC).", "ωB97M-V single point of a molecule in our DFT code, with a search for lower electronic states, 2 runs (5 to 6 atoms): 32 to 48 s each on 8 vCPUs (AMD EPYC).", "HSE06-D3(BJ) single point in our DFT code, with a search for lower electronic states (152 atoms): 15 s on one H200.", "ωB97M-V single point in our DFT code, with a search for lower electronic states (152 atoms): 22 s on one H200.", "rev-vdW-DF2 single points on 4 structures in our DFT code, with a search for lower electronic states (158 atoms): 167 s on 16 vCPUs (AMD EPYC).", "RPBE single points on 4 structures in our DFT code, with a search for lower electronic states (158 atoms): 116 s on 16 vCPUs (AMD EPYC).", "HSE06-D3(BJ) single points on 4 structures in our DFT code, with a search for lower electronic states (158 atoms): 90 s on one H100.", "ωB97M-V single points on 4 structures in our DFT code, with a search for lower electronic states (158 atoms): 145 s on one H100.", "r²SCAN+rVV10 force constants by finite differences in our DFT code, 5 runs (152 to 158 atoms): 287 to 1,557 s each on 16 vCPUs (AMD EPYC, Intel Xeon).", "r²SCAN+rVV10 force constants by finite differences in our DFT code, 2 runs (5 to 6 atoms): 62 to 87 s each on 8 vCPUs (AMD EPYC)."]}